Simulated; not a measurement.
{"formula": "Cs2CdI4", "space_group": "P2_1/m", "property": "electric field gradients and quadrupole couplings", "method": {"name": "r²SCAN+rVV10", "program": "dft", "known_error": "In our tests on 74 crystals, 83 quadrupole couplings of various elements lay typically 10% from the measured ones, and within 25% four times in five, though small ones can be far off."}, "notes": ["The gradients are for atoms at rest. Vzz is the tensor's principal value of largest size. A coupling is the size of eQVzz/h, for the isotope's tabulated quadrupole moment Q (Stone, IAEA, INDC(NDS)-0833, 2021). A site's number counts its element's sites in the structure's order.", "Spin–orbit coupling is left out, which can move the gradients at and beside I. In our tests it moved some heavy elements' by next to nothing, and Bi's in Bi₂Se₃ by over half.", "The remaining notes are on the crystal's structure and ground state.", "The gap of a halide in r²SCAN+rVV10 is typically 25 to 35% too narrow, by our tests.", "With spin–orbit coupling a gap in r²SCAN+rVV10 is usually too narrow, so it needn't be nearer the real one than the gap without."], "caution": "Some of these results are doubtful; see the notes after them.", "values": {"sites": {"Cs1": {"Vzz_1e21_V_per_m2": -4.61, "asymmetry": 0.45, "isotope": "133Cs", "quadrupole_coupling_size_MHz": 0.382, "highest_NQR_line_MHz": 0.08}, "Cs2": {"Vzz_1e21_V_per_m2": -1.46, "asymmetry": 0.98, "isotope": "133Cs", "quadrupole_coupling_size_MHz": 0.121, "highest_NQR_line_MHz": 0.023}, "Cd": {"Vzz_1e21_V_per_m2": -1.72, "asymmetry": 0.81}, "I1": {"Vzz_1e21_V_per_m2": 35.5, "asymmetry": 0.2, "Vzz_axis": "towards a neighbouring Cd", "isotope": "127I", "quadrupole_coupling_size_MHz": 591, "highest_NQR_line_MHz": 176}, "I2": {"Vzz_1e21_V_per_m2": 30.7, "asymmetry": 0.03, "Vzz_axis": "towards a neighbouring Cd", "isotope": "127I", "quadrupole_coupling_size_MHz": 510, "highest_NQR_line_MHz": 153}, "I3": {"Vzz_1e21_V_per_m2": 30.2, "asymmetry": 0.08, "Vzz_axis": "towards a neighbouring Cd", "isotope": "127I", "quadrupole_coupling_size_MHz": 503, "highest_NQR_line_MHz": 151}}}, "structure": {"cell": {"a": 7.784, "b": 8.287, "c": 11.015, "beta": 110.95}, "sites": [["Cs", "2e", 0.1575, 0.25, 0.4655], ["Cs", "2e", 0.712, 0.25, 0.9084], ["Cd", "2e", 0.5895, 0.25, 0.2793], ["I", "2e", 0.2155, 0.25, 0.1386], ["I", "2e", 0.6891, 0.25, 0.5517], ["I", "4f", 0.2401, 0.0142, 0.786]], "relaxed_in": "r²SCAN+rVV10", "starting_structure": "a measured one from the Crystallography Open Database"}, "ground_state": {"method": "r²SCAN+rVV10", "program": "dft", "energy_above_hull_meV_per_atom": 0, "magnetic_order": "none"}, "notes_on_the_results": {"notes": ["By Löwdin's projections, I1's p orbital along the axis of Vzz holds 1.71 electrons, and the two across it 1.88 each on average; I2's p orbital along the axis of Vzz holds 1.73 electrons, and the two across it 1.87 each on average; I3's p orbital along the axis of Vzz holds 1.74 electrons, and the two across it 1.85 each on average. These counts move charge from anions to cations, so they compare only between sites with like neighbours, and to about 0.03 electron. In our tests an imbalance of under 0.2 electron followed the gradient poorly.", "Where the asymmetry is near 1, Vzz's sign and axis say little."]}, "run_times": {"this_property": ["r²SCAN+rVV10 single point with electric field gradients (14 atoms, 72 k-points): 15 s on 16 vCPUs (AMD EPYC).", "r²SCAN+rVV10 single point (14 atoms, 72 k-points): 27 s on 16 vCPUs (AMD EPYC).", "Together these used 11 vCPU-minutes."]}}